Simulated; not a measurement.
{"formula": "Sc2CuGa2", "space_group": "P4/mbm", "property": "orbital make-up of the electronic states", "method": {"name": "r²SCAN, with Löwdin's projections of the states", "program": "our DFT code", "known_error": "In our tests on 61 crystals, our DFT code and VASP agreed within 0.05 eV on a centre and 1 point on a share nine times in ten, but another choice of orbitals often changes a share by 10 to 60% of itself, and typically moves a centre by 0.1 eV, or by 0.3 for an early metal's d and 0.7 for a metal's p."}, "notes": ["Our DFT code projects the states on free atoms' orbitals, made orthogonal by Löwdin's method, and our own script averages over energy, so counts and shares are approximate.", "A shell's centre is the mean energy of the middle 80% of its filled states, over all its element's atoms, and its marks are the means around their 10% and 90% points. Its count includes its share of the bonds, so a formally empty shell has one too.", "Energies are from the Fermi level, and states are counted down to −12 eV, or −17 for Sc 3d, Ga 4s and Ga 4p. A shell may have gaps between its marks, so its centre is a mean and needn't be a level. Weight in a distant band can pull a mark far out, and the centre too.", "Densities of states are of both spins, and are converged to about 5%, except beside narrow peaks and in dips. Those at the Fermi level are averaged over about 0.1 eV, so beside a steep edge they take in its tail.", "The rest of the states lies in shells that aren't named, such as most elements' outer s, or in no orbital, as between the atoms. Most metals' empty p shells aren't projected on, so their neighbours' counts and shares take in part of that weight.", "The d shell of Sc is wide enough to take in part of the neighbours' states, so its weight in the filled states and at the Fermi level can be too high."], "values": {"filled_shells": {"Sc 3d": {"electrons_per_atom": 1.8, "centre_eV": -1.43, "lower_mark_eV": -5.1, "upper_mark_eV": -0.2}, "Cu 3d": {"electrons_per_atom": 9.7, "centre_eV": -3.1, "lower_mark_eV": -3.7, "upper_mark_eV": -2.4}, "Ga 4s": {"electrons_per_atom": 1.2, "centre_eV": -6.5, "lower_mark_eV": -8.7, "upper_mark_eV": -2.5}, "Ga 4p": {"electrons_per_atom": 2.6, "centre_eV": -2.38, "lower_mark_eV": -6.1, "upper_mark_eV": -0.6}}, "states_at_the_fermi_level_per_eV_per_atom": 0.6, "mean_states_per_eV_per_atom_in_ranges_from_the_fermi_level": {"−1.5 to 0 eV": 0.69, "−0.3 to 0 eV": 0.69, "0 to 0.3 eV": 0.5, "0 to 1.5 eV": 0.47}, "shares_at_the_fermi_level_percent": {"Sc 3d": 65, "Ga 4p": 18, "Cu 3d": 4, "Ga 4s": 2, "the rest": 11}, "states_at_the_fermi_level_per_eV_per_atom_of_its_element": {"Sc 3d": 0.97, "Cu 3d": 0.13, "Ga 4s": 0.026, "Ga 4p": 0.27}}, "structure": {"cell": {"a": 6.478, "c": 4.226}, "sites": [["Sc", "4g", 0.1681, 0.6681, 0], ["Cu", "2b", 0, 0, 0.5], ["Ga", "4h", 0.3612, 0.8612, 0.5]], "relaxed_in": "r²SCAN", "starting_structure": "a calculated one from the Alexandria database"}, "ground_state": {"method": "r²SCAN", "program": "our DFT code", "energy_above_hull_meV_per_atom": 63, "magnetic_order": "none"}, "notes_on_the_results": {"notes": ["Within 1.5 eV of the Fermi level the density of states, per eV and atom and averaged over about 0.1 eV, is highest (0.85) at −0.90 eV. It stays above half of that from −2.08 to +0.23 eV, which reaches beyond those 1.5 eV. Within 1.5 eV of the Fermi level it is lowest (0.36) at +0.50 eV.", "The remaining notes are on the crystal's structure and ground state.", "Another structure of this formula, one from Alexandria in space group C2/m, lies 50 meV per atom below the crystal."]}, "run_times": {"this_property": ["Our DFT code, r²SCAN single point with density of states (10 atoms, 324 k-points, 1,600-point k-mesh for the density of states): 24 s on 16 vCPUs (Intel Xeon)."]}}